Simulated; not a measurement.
{"formula": "Ca3Be2(HPO4)2(PO4)2·4H2O", "space_group": "P-1", "property": "refractive index and optical absorption", "method": {"name": "r²SCAN by independent particles, moved to HSE06's gap, without excitons, local fields, phonons or spin–orbit coupling", "program": "dft", "known_error": "In our tests on 54 crystals with direct gaps over 1.2 eV, it missed the refractive index measured below the gap by 3% on average, while Abbe numbers were about a quarter too high, and absorption near the edge was often only half the measured."}, "notes": ["The onsets share the error of HSE06's gap. In our tests on 19 crystals other than halides to which it gave over 6 eV, HSE06 missed the measured gap, mostly an edge of absorption, by 0.65 eV on average, and was usually too narrow.", "The remaining notes are on the crystal's structure and ground state.", "The gap in r²SCAN is typically 20 to 30% too narrow, by our tests."], "structure": {"cell": {"a": 7.04, "b": 7.312, "c": 7.671, "alpha": 101.74, "beta": 94.8, "gamma": 96.66}, "sites": [["Ca", "1a", 0, 0, 0], ["Ca", "2i", 0.0237, 0.2901, 0.6087], ["Be", "2i", 0.4843, 0.7344, 0.4192], ["H", "2i", 0.1705, 0.6505, 0.0308], ["H", "2i", 0.2815, 0.8171, 0.1697], ["H", "2i", 0.2723, 0.3595, 0.9534], ["H", "2i", 0.3718, 0.4814, 0.8324], ["H", "2i", 0.5028, 0.8453, 0.8818], ["P", "2i", 0.2691, 0.3565, 0.3016], ["P", "2i", 0.3164, 0.956, 0.6989], ["O", "2i", 0.0715, 0.4148, 0.332], ["O", "2i", 0.1158, 0.0123, 0.7137], ["O", "2i", 0.1497, 0.7578, 0.1244], ["O", "2i", 0.248, 0.4466, 0.8747], ["O", "2i", 0.2676, 0.2164, 0.1215], ["O", "2i", 0.3063, 0.8056, 0.5247], ["O", "2i", 0.3185, 0.2563, 0.4569], ["O", "2i", 0.365, 0.8634, 0.8627], ["O", "2i", 0.4228, 0.5241, 0.302], ["O", "2i", 0.4739, 0.122, 0.7143]], "relaxed_in": "r²SCAN", "starting_structure": "a measured one from the Crystallography Open Database"}, "values": {"refractive_index_at_long_wavelengths": 1.58, "electronic_permittivity": 2.49, "refractive_index_at_589_nm": 1.59, "refractive_index_at_589_nm_by_polarisation": {"along b": 1.58, "at 21° from c": 1.58, "at 14° from a": 1.61}, "birefringence_at_long_wavelengths": 0.029, "birefringence_at_589_nm": 0.03, "abbe_number": 85, "onset_of_direct_absorption_at_1_per_μm_eV": 8.35, "onset_above_band_gap_eV": 1.03, "onset_of_direct_absorption_at_10_per_μm_eV": 8.95, "direct_absorption_at_589_nm_per_μm": 0, "efficiency_of_an_ideal_solar_cell_0.5_μm_thick_by_direct_absorption_percent": 0.0}, "measured": ["Measured: refractive index 1.564 (parafransoletite, at 589 nm, middle principal value).", "Measured: refractive index 1.588 (parafransoletite, at 589 nm, greatest principal value)."], "ground_state": {"method": "r²SCAN", "program": "dft", "energy_above_hull_meV_per_atom": 0, "magnetic_order": "none"}, "notes_on_the_results": {"notes": ["Every transition is moved up by 1.17 eV, which makes the least direct gap 7.34 eV, as in HSE06. The band gap in HSE06 is 7.31 eV, and without phonons nothing is absorbed between the two.", "The transition across r²SCAN's least direct gap, at Γ, is weak: its Kane energy 2|p|²/m is 0.01 eV, as a mean over polarisations. That is summed over the 2 transitions within about 0.03 eV of the lowest. The first transition at that point whose mean Kane energy is 1 eV or more lies 1.16 eV higher.", "Direct absorption that is under 1 per μm, but can still matter in a thick piece, begins at the least direct gap of 7.34 eV.", "Some polarisation reaches 1 per μm at 8.14 eV, and at 8.45 eV all of them do, a spread of 0.31 eV. The first polarisation lies at 45° from a and the last at 38° from c, 86° apart.", "Up to 14 eV, the mean ε₂, smoothed, has a peak of 2.9 at 12.3 eV."]}, "run_times": {"this_property": ["HSE06 single point with band energies (39 atoms, 18 k-points, bands at 7 k-points): 45 s on 16 vCPUs (AMD EPYC).", "r²SCAN single point with independent-particle optics, 2 runs (39 atoms, 48 k-points): 21 s (1 k-point for the optics, 83 empty bands) and 5.5 min (114 empty bands) on 16 vCPUs (AMD EPYC).", "Together these used 1.8 vCPU-hours."]}}